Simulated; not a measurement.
{"formula": "Y2Pt5Zn5", "space_group": "Pmmm", "property": "optical response and colour of a metal", "method": {"name": "r²SCAN", "program": "dft", "known_error": "In our tests on 21 metals, its reflectance near 633 nm missed the measured one by 4 percentage points in the median, but by 19 to 28 in copper, TiN and AuAl₂, and in an earlier test by 38 in VN."}, "notes": ["The spectrum is that of independent particles, without local fields or spin–orbit coupling. The free electrons' damping isn't calculated, but taken as 0.1 eV. The transitions between bands are smeared by 0.1 eV, and their lifetimes, which would smooth peaks and dips, are left out.", "A reflectance is a flat surface's at normal incidence, and the colour is that of its mirror reflection in daylight. They and ε are means over polarisations. The film is free-standing and has that mean ε, and the sunlight is AM1.5G. The sphere is far smaller than the wavelength, and a value for a range is a mean over photon energy.", "The lowest plasmon is taken as the first energy at which ε₁ rises through zero with an ε₂ under 2, or under 5 if that zero is sharp. The strongest peak of energy loss can lie far higher. Over 8 eV ε₁ often grazes zero, so the plasmon can be many eV wide, and another zero could have counted. Its energy hasn't been tested against measurement."], "values": {"unscreened_plasma_energy_of_free_electrons_eV": 5.11, "least_unscreened_plasma_energy_over_polarisations_eV": 4.12, "polarisation_of_plasmon_and_onset": "along a", "lowest_plasmon_eV": 12.63, "interband_onset_eV": null, "reflectance_percent": {"450 nm": 43, "550 nm": 58, "633 nm": 63, "650 nm": 65}, "permittivity_at_633_nm": {"ε1": -8.5, "ε2": 11}, "interband_ε2": {"0.5 eV": 95, "0.75 eV": 53, "1 eV": 30, "1.25 eV": 22, "1.5 eV": 16, "2 eV": 11, "3 eV": 8.2, "5 eV": 6.9}, "plasmonic_quality_−ε1/ε2_at_633_nm": 0.77, "colour_CIELAB": {"L*": 81, "a*": -1, "b*": 14, "C*": 14}, "sunlight_absorbed_by_an_opaque_piece_percent": 34, "daylight_through_a_10_nm_film_percent": 38, "width_of_hyperbolic_range_eV": 0.0, "absorption_of_a_small_sphere_in_water_um2_per_um3": {"400 to 700 nm": 25, "700 to 1350 nm": 4.6}, "mean_interband_ε2_from_800_to_2500_nm": 39}, "structure": {"cell": {"a": 4.307, "b": 5.206, "c": 9.179}, "sites": [["Y", "1a", 0, 0, 0], ["Y", "1g", 0, 0.5, 0.5], ["Pt", "1d", 0.5, 0, 0.5], ["Pt", "2q", 0, 0, 0.3201], ["Pt", "2r", 0, 0.5, 0.1671], ["Zn", "1f", 0.5, 0.5, 0], ["Zn", "4v", 0.5, 0.2486, 0.2491]], "relaxed_in": "r²SCAN", "starting_structure": "a calculated one from the Alexandria database"}, "ground_state": {"method": "r²SCAN", "program": "dft", "energy_above_hull_meV_per_atom": 32, "magnetic_order": "none"}, "notes_on_the_results": {"notes": ["The free electrons' plasma energy is 5.11 eV (6.4 along a, 4.1 along b and 4.6 along c). The plasmon is given for light polarised along a, where the crystal conducts best. That polarisation's ε₁ first rises through zero at 7.18 eV, but with an ε₂ of 3.3 that is too damped to count as a plasmon. With such a loss a zero counts only if its width is under a fifth of its energy, and this one's width is 3.87 eV. The lowest zero that is sharp, or has little loss, is the plasmon at 12.63 eV.", "Up to 8 eV, the mean ε₂ of the transitions between bands has a local peak of 9.4 at 3.7 eV. For light polarised along a, the ε₂ of the transitions between bands is already over 1 at 0.3 eV, the lowest energy that is looked at, so no onset is given. A clear window, in which it stays under 1 just above the plasmon, is looked for only where the plasmon lies under 5 eV.", "At 633 nm, by axis, ε is −15 + 9.2i along a, −3.9 + 12i along b and −6.2 + 12i along c. Depending on the polarisation, it reflects 79% along a, 53% along b and 58% along c, a contrast of 26 points.", "The absorption of a small sphere of it in water has no strong, clear peak between 0.5 and 5 eV, but rises to 73 μm² per μm³ by 5 eV. The sphere's plasmon needs ε₁ near −3.5 and a small ε₂.", "From 2.61 eV to 3.91 eV, ε₁ is negative for one polarisation and positive for another, and that is the widest of several such stretches. But to count as hyperbolic it has to be larger in size than ε₂ in both, and no such range is 0.05 eV wide. Within that stretch it comes nearest at 3.00 eV, where ε is −3.3 + 6.9i along a, 3.1 + 8.3i along b and 0.72 + 9.6i along c."]}, "run_times": {"this_property": ["r²SCAN single point with independent-particle optics (12 atoms, 280 k-points, 140-point k-mesh for the optics, 184 bands, k·p interpolation between the k-points): 3.0 min on 4 vCPUs (AMD EPYC)."]}}